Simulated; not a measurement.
{"step": "cyclo[C(C)CHCHCHCH]* → cyclo[C(C)CCHCHCH]* + H*", "face": "Rh(211)", "about": "Part of a network of reactions for the thermal atomic layer deposition of Rh on itself. The slab was cut from the crystal at rev-vdW-DF2's lattice (a = 3.811 Å), and is 8.4 Å thick, with its lowest 50% of atoms held. It has (111) terraces three atoms wide, between (100) steps. In rev-vdW-DF2's tests of this slab with Cl, CO and an adatom, a finer k-mesh than the energies' moved an energy of adsorption by up to 0.02 eV (1.3%), a wider cell (where the site was the same) by 0.006 eV (0.4%), and more held layers by 0.03 eV (1.7%), where the percentages are of those energies' mean size. The clean slab has no moment in rev-vdW-DF2, but r²SCAN+rVV10 has a magnetic state that is 2 meV an atom lower, which isn't used.", "method": "Plane-wave PAW DFT in our DFT code. rev-vdW-DF2 made the structures and vibrations, from starts that learned potentials proposed, and r²SCAN+rVV10, optB88-vdW and RPBE are single points on those structures. optB88-vdW is close kin to rev-vdW-DF2, so their agreement shows little, and RPBE has no dispersion, so it binds large fragments too weakly. A star marks what is adsorbed. Each fragment is alone in its cell on a clean face, where a film that grows is crowded and rough. Energies are electronic, with no zero-point energy unless they say so. The slab is Rh72, with its lowest 36 atoms held, in a cell of 1.07 nm² by 25 Å, with a dipole correction. Its k-mesh is 2×2 shifted for structures and 3×3 for energies, which are extrapolated from a Gaussian smearing of 0.2 eV. Each energy had a search for lower electronic states. rev-vdW-DF2's also tested for a magnet, and the other methods have spin only where it found one. Wavenumbers are with the slab held still, so by the reduced mass the stretch of a bond to one of its atoms is too low, by up to about half where that atom is much the lighter. Reactants and products are each at their lowest found, and apart, from runs that aren't among those timed here. Atoms count as bonded within 1.22 times the sum of their covalent radii plus 0.1 Å, and hollows of different stacking aren't told apart.", "search": "The learned potential PET-MAD began 18 scans and 40 guesses with the bonds half made, and refined the lowest, which it also tried at 24 other places. Another learned potential climbed from 32 copies of the lowest tops. DFT tried 4 of the lowest paths, and a lower one may exist. Moves between sites and conformers are taken to be faster than the step. One calculator jumped between all these structures, which is the likely cause of any warning on its trajectory's energy.", "known_errors": ["Against 15 barriers of small molecules on Ru, Rh, Ir and NiAl, derived from measurements (three are those of functionals that match molecular beams, one of them RPBE), the mean absolute error was 0.41 eV (46% of the mean size) in rev-vdW-DF2, 0.50 (55%) in r²SCAN+rVV10, 0.35 (39%) in optB88-vdW and 0.16 (18%) in RPBE. On average rev-vdW-DF2 put the 7 from the gas 0.56 eV (77%) too low, the 5 splittings on the surface 0.29 eV (31%) too low and the 3 recombinations 0.28 eV (22%) too high. In rev-vdW-DF2, 29 differences between them of over 0.2 eV (0.87 on average) were 58% off, and 86% had the right sign. So rev-vdW-DF2 missed our pass mark (0.2 eV and 25%, with differences under 50% off and 85% right in sign). RPBE met it. Trends between faces are barely tested. No measured case had a halogen, a precursor or a large ligand, or was on Mo or a silicide.", "A random 162 steps were searched again on PET-MAD alone, about three times as hard and from another seed. In rev-vdW-DF2 its top was over 0.1 eV lower (about 14% of a typical barrier) in 24, and that much higher in 11. Only 10 of the lower ones were converged saddles that lead to the products, and those were at most 0.5 eV lower.", "As a test of the program alone, VASP made r²SCAN+rVV10 single points on the same structures for 1099 steps of smaller fragments without spin. Its barriers differed from our DFT code's by a mean 0.004 eV (0.6% of their mean size), and by at most 0.03."], "outcome": "The top is a saddle that was converged on DFT's forces, with a negative curvature along its mode. DFT relaxations from its two sides gave the structures before and after it. Those could stop at 0.05 eV/Å, so either may be a shelf and no true minimum.", "top_above_the_reactants_eV": {"rev-vdW-DF2": 0.82, "r²SCAN+rVV10": 0.72, "optB88-vdW": 0.91, "RPBE": 0.85, "range": "0.19 eV, 23% of their mean size (0.19 eV without RPBE)"}, "reaction_energy_eV": {"rev-vdW-DF2": 0.27, "r²SCAN+rVV10": 0.07, "optB88-vdW": 0.41, "RPBE": 0.58, "range": "0.51 eV, 153% of their mean size (0.34 eV without RPBE)", "signs": "agree"}, "rates": {"about": "By transition-state theory, at kT/h over the highest in free energy of the top and the two sides, with no tunnelling, diffusion or count of equivalent paths. Where two fragments meet, a constant is per site, and is to be multiplied by both coverages. The adsorbate's atoms vibrate harmonically on a rigid slab, with imaginary modes and those under 50 cm⁻¹ raised to that, which understates the entropy of what is loosely bound.", "°C": [200, 300, 400], "forward": {"rev-vdW-DF2_zero_point_change_to_the_top_eV": -0.12, "rev-vdW-DF2_prefactor_over_the_top_at_300_°C_per_s": "7.7e+12", "log10_rate_constant_per_s": {"rev-vdW-DF2": [5.4, 6.7, 7.7], "r²SCAN+rVV10": [6.4, 7.6, 8.4], "optB88-vdW": [4.5, 6.0, 7.1], "RPBE": [5.1, 6.5, 7.5], "range": [1.9, 1.6, 1.3], "range_without_RPBE": [1.9, 1.6, 1.3]}}, "backward": {"rev-vdW-DF2_zero_point_change_to_the_top_eV": 0.03, "rev-vdW-DF2_prefactor_over_the_top_at_300_°C_per_s": "7.4e+12", "log10_rate_constant_per_s": {"rev-vdW-DF2": [6.6, 7.7, 8.5], "r²SCAN+rVV10": [5.6, 6.9, 7.8], "optB88-vdW": [7.2, 8.3, 9.0], "RPBE": [9.7, 10.3, 10.7], "range": [4.1, 3.4, 2.9], "range_without_RPBE": [1.6, 1.4, 1.2]}}}, "in_rev-vdW-DF2": {"apart": {"cyclo[C(C)CHCHCHCH]*": "C to 3 Rh; C to 1 Rh (×5)", "cyclo[C(C)CCHCHCH]*": "C to 3 Rh; C to 1 Rh (×4); C to 2 Rh", "H*": "H to 2 Rh"}, "along_the_path": {"before": {"eV_against_the_top_on_the_structures_mesh": -0.79, "parting_C3–H4_Å": 1.09, "bonded": "C to 3 Rh; C to 1 Rh (×4)"}, "top": {"eV_against_the_top_on_the_structures_mesh": 0.0, "parting_C3–H4_Å": 1.63, "bonded": "C to 3 Rh; C to 1 Rh (×4); C to 2 Rh; H to 1 Rh"}, "after": {"eV_against_the_top_on_the_structures_mesh": -0.44, "parting_C3–H4_Å": 2.62, "bonded": "C to 3 Rh; C to 1 Rh (×4); C to 2 Rh; H to 2 Rh"}}, "at_the_top": {"bonds_to_the_slab_Å": {"C1–Rh(s)": [1.95, 2.01, 2.03], "C2–Rh(s)": [2.25], "C3–Rh(s)": [1.98, 2.19], "H4–Rh(s)": [1.62], "C5–Rh(s)": [2.23], "C7–Rh(s)": [2.25], "C9–Rh(s)": [2.25]}, "own_bonds_Å": {"C1–C2": 1.44, "C2–C3": 1.47, "C3–C5": 1.44, "C5–C7": 1.43, "C2–C9": 1.45, "C7–C9": 1.43}, "bader_charge_e": -0.46, "bader_charges_e": {"C1": -0.31, "C2": -0.04, "C3": -0.17, "C5": -0.07, "C7": -0.07, "C9": -0.07}, "work_function_eV": {"clean": 5.15, "with_it": 4.44}, "d_band_centre_of_the_bonded_atoms_when_clean_eV": -1.76, "largest_move_of_a_slab_atom_Å": 0.3, "wavenumbers_cm-1": "798i 171 204 235 297 311 380 395 457 532 552 610 755 785 806 824 873 951 1016 1047 1109 1198 1234 1320 1352 1364 1822 3119 3135 3150", "structure_Å": "C1 0.00 0.00 0.11; C2 -0.87 -0.41 1.18; C3 -1.11 -1.83 1.48; H4 0.08 -2.93 1.65; C5 -2.30 -1.91 2.29; H6 -2.72 -2.83 2.70; C7 -2.83 -0.59 2.45; H8 -3.72 -0.33 3.01; C9 -1.97 0.33 1.76; H10 -2.11 1.40 1.68; Rh(s) 0.83 -1.22 -1.25; Rh(s) -1.26 0.51 -1.40; Rh(s) 1.20 1.37 -0.59; Rh(s) -2.79 -1.14 0.26; Rh(s) -0.44 -3.10 0.12"}}, "run_times": ["a search for a fragment's poses with the learned potential PET-MAD (82 atoms): 829 s on 16 vCPUs (Intel Xeon).", "a search for a step's saddles with the learned potential PET-MAD (82 atoms): 1,526 s on 16 vCPUs (Intel Xeon).", "rev-vdW-DF2 search for a saddle and its ends in our DFT code, with the learned potential PET-MAD choosing the steps, 2 runs (82 atoms): 496 to 1,529 s each on 16 vCPUs (AMD EPYC, Intel Xeon).", "rev-vdW-DF2 relaxation of a slab in our DFT code (72 atoms): 34 s on 16 vCPUs (AMD EPYC).", "rev-vdW-DF2 single point on a slab in our DFT code, with a search for lower electronic states, 3 runs (72 to 82 atoms): 25 to 497 s each on 16 vCPUs (AMD EPYC).", "r²SCAN+rVV10 single point on a slab in our DFT code, with a search for lower electronic states, 2 runs (72 to 82 atoms): 122 to 190 s each on 16 vCPUs (AMD EPYC).", "optB88-vdW single point on a slab in our DFT code, with a search for lower electronic states, 2 runs (72 to 82 atoms): 38 to 75 s each on 16 vCPUs (AMD EPYC, Intel Xeon).", "RPBE single point on a slab in our DFT code, with a search for lower electronic states, 2 runs (72 to 82 atoms): 29 to 85 s each on 16 vCPUs (AMD EPYC, Intel Xeon).", "searches for saddles and their ends with a learned potential, and not DFT (82 atoms): 21 s on one shared H100.", "rev-vdW-DF2 force constants of an adsorbate by finite differences in our DFT code, 2 runs (82 atoms): 529 to 5,128 s each on 16 vCPUs (AMD EPYC, Intel Xeon)."]}